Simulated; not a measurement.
{"formula": "MnSb2O6", "space_group": "P4_2/mnm", "property": "magnetic ground state among collinear orders", "method": {"name": "r²SCAN+U (U = 1.7 eV on Mn)", "program": "dft", "known_error": "On oxides and halides with a U in our tests, it told rightly whether a magnet has a net moment or is an antiferromagnet in 158 of 184, missed measured ordered moments by 0.3 μB on average, and gave an order to 10 of 11 that really have none. Its competing phases and elements may have used any of our builds. Put on one zero, their energies agreed within 0.13 meV per atom in nine of ten, but about one magnetic run in fifty ended in another state."}, "notes": ["The moments are spins alone, and a site's is that within a sphere whose radius is about 0.4 of its atom's shortest bond.", "The values with spin–orbit coupling rest on a further run, with no atom moved and the spins started along c. All the others leave it out.", "In our tests on oxides of divalent Mn or Ni, the gap in r²SCAN with a U was mostly too narrow, by up to 1.8 eV."], "caution": "Some of these results are doubtful; see the notes after them.", "values": {"magnetic_order": "antiferromagnetic", "kind_of_order_is_decided_in_this_method": true, "net_moment_μB_per_formula_unit": 0.0, "site_moments_μB": {"Mn": [4.18, -4.18]}, "with_spin_orbit": {"sizes_of_spin_moments_μB": {"Mn": 4.18}}, "without_it_on_the_same_k_points": {"sizes_of_spin_moments_μB": {"Mn": 4.18}}, "list_of_orders": [{"order": "the ground state's order (spins opposed in half of the Mn–Mn pairs at 4.73 Å and half at 5.78 Å)", "energy_meV_per_magnetic_atom": -5.0}, {"order": "spins opposed in all of the Mn–Mn pairs at 4.73 Å and half at 5.78 Å", "energy_meV_per_magnetic_atom": -3.2}, {"order": "spins opposed in none of the Mn–Mn pairs at 4.73 Å and all at 5.78 Å", "energy_meV_per_magnetic_atom": -2.6}, {"order": "spins opposed in none of the Mn–Mn pairs at 4.73 Å and half at 5.78 Å", "energy_meV_per_magnetic_atom": -1.4}, {"order": "parallel spins", "energy_meV_per_magnetic_atom": 0}]}, "measured": ["Measured on MnSb2O6 (trigonal chiral layered, P321): saturation moment per atom 0.5444 μB (powder, in a saturating field, 2.4 K, pulsed-field magnetisation)."], "structure": {"cell": {"a": 4.732, "c": 9.423}, "sites": [["Mn", "2a", 0, 0, 0], ["Sb", "4e", 0, 0, 0.3323], ["O", "4f", 0.3151, 0.3151, 0], ["O", "8j", 0.2979, 0.2979, 0.3228]], "relaxed_in": "r²SCAN+U (U = 1.7 eV on Mn)", "starting_structure": "a calculated one from the Alexandria database"}, "ground_state": {"method": "r²SCAN+U", "program": "dft", "energy_above_hull_meV_per_atom": 9}, "notes_on_the_results": {"notes": ["By their coarse meshes of k-points, the list's energies can be several meV off.", "The crystal lies 9 meV per atom above another structure of this formula, a measured one (COD 1530956) in space group P321.", "Spins are opposed in half of the Mn–Mn pairs at 4.73 Å and in half at 5.78 Å. The spins form (100) layers 2.4 Å apart, two up and two down.", "This is the lowest state found from five collinear starts. The list's distances and energies, per Mn, are from rougher runs with fewer k-points, on the structure relaxed from parallel spins. With the full k-points, and relaxed only where that promised a gain, this state lies 6.4 meV per Mn below parallel spins. Relaxing this order promised next to no gain, so its structure is the one to which the parallel start relaxed.", "The electrons with a U may settle in several states, and this is the lowest that a search found in this cell.", "The ground state's band edges weren't searched for again with spin–orbit coupling, so its gap with that may be too wide."]}}